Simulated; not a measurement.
{"formula": "HfVS4", "space_group": "C2/m", "property": "one free layer's structure and bands, and the energy to peel it off the crystal", "method": {"name": "r²SCAN+rVV10", "program": "dft", "known_error": "Layers with moments or a Hubbard U are all but untested against measurement, and in our tests of r²SCAN+rVV10 on others its exfoliation energies lay within the wide scatter of measurements for three crystals and 35% under the one measurement for a fourth, and of gapless layers only graphene has been compared, whose work function it put 0.3 eV too low."}, "notes": ["The layer's values leave out spin–orbit coupling.", "The free layer keeps the order of spins that it has within the crystal, and no other was tried.", "r²SCAN can give a metal moments that the real one lacks, so the layer's may be false, and so may the bands that it has with them.", "The shortest contact between the crystal's layers is S–S.", "The layer was relaxed with about 14 Å of vacuum between its images, keeping its symmetry, and wasn't tested for distortions or unstable vibrations. Its cell is converged to about 0.3% by its stress, with any steps made between relaxations in fixed cells.", "The space group and the ground state are the bulk crystal's, as are the sizes of the errors in the later notes, though their warnings about the method hold for the layer too.", "The remaining notes are on the crystal's structure and ground state.", "Without a U, r²SCAN+rVV10 can turn an insulating sulfide or selenide with moments into a metal, as r²SCAN did GaV₄S₈ in our tests, though most such metals had no gap in HSE06 either.", "r²SCAN+rVV10 can give a metal moments that are too large, or that the real one lacks, and can choose the wrong order."], "caution": "Some of these results are doubtful; see the notes after them.", "structure": {"free_layer": {"layer_group_in_its_standard_setting": "p2/m11", "cell": {"a": 3.469, "b": 5.994, "gamma": 90.0}, "columns": ["element", "x", "y", "height_Å", "moment_within_its_sphere_μB"], "atoms": [["Hf", 0.0, 0.0, 0.0, 0.02], ["V", 0.5, 0.5, 0.0, 1.14], ["S", 0.5, 0.8213, -1.464, -0.06], ["S", 0.0, 0.3495, -1.396, -0.09], ["S", 0.0, 0.6505, 1.396, -0.09], ["S", 0.5, 0.1787, 1.464, -0.06]], "relaxed_in": "r²SCAN+rVV10"}, "bulk_crystal": {"cell": {"a": 13.039, "b": 3.469, "c": 5.994, "beta": 117.12}, "sites": [["Hf", "2a", 0, 0, 0], ["V", "2d", 0, 0.5, 0.5], ["S", "4i", 0.1206, 0, 0.7704], ["S", "4i", 0.3744, 0, 0.6965]], "relaxed_in": "r²SCAN+rVV10", "starting_structure": "a guess, made by putting other elements into a known structure and scaling its cell"}}, "values": {"exfoliation_energy_meV_per_Å2": 20.6, "exfoliation_energy_meV_per_atom": 71, "exfoliation_energy_from_a_better_stacking_meV_per_Å2": 21.2, "layer_band_gap_eV": 0.0, "layer_states_at_fermi_level_per_eV_per_atom": 0.23, "layer_band_overlap_eV": 0.38, "layer_gap_of_one_spin_eV": 0.81, "layer_work_function_eV": 6.25, "layer_magnetic_order": "ferromagnetic", "layer_net_moment_μB_per_formula_unit": 1.0, "layer_thickness_between_outermost_nuclei_Å": 2.93, "layer_strain_when_freed_percent": 0.0, "layer_spacing_in_the_crystal_Å": 5.8, "shortest_contact_between_layers_Å": 3.48}, "ground_state": {"method": "r²SCAN+rVV10", "program": "dft", "energy_above_hull_meV_per_atom": 86, "magnetic_order": "ferromagnetic", "kind_of_order_is_decided_in_this_method": false}, "notes_on_the_results": {"notes": ["By an estimate from runs of rigid layers, the crystal would gain 0.6 meV/Å² by sliding its layers to another stacking.", "The layer's bands overlap only slightly, and the method makes gaps too narrow, so the real layer may have one.", "The layer is a half-metal, whose Fermi level lies in the gap of one spin.", "The remaining notes are on the crystal's structure and ground state.", "The magnetic order is undecided, since the lowest states are too close to rank with confidence."]}, "run_times": {"this_property": ["r²SCAN+rVV10 single point, 11 runs (6 atoms, spin-polarised): from 14 s (160 k-points, cell with vacuum) to 81 s (1,920 k-points) on 16 vCPUs, summing to 7.7 min.", "r²SCAN+rVV10 relaxation in a fixed cell, 3 runs (6 atoms, 160 k-points, spin-polarised, cell with vacuum, 4 steps): 16 to 30 s each on 16 vCPUs, summing to 65 s.", "r²SCAN+rVV10 single point with band energies, 2 runs (6 atoms, 160 k-points, spin-polarised, cell with vacuum): 17 s (bands at 63 k-points) and 23 s (bands at 183 k-points) on 16 vCPUs (AMD EPYC).", "Together these used 2.5 vCPU-hours."]}}